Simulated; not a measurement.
{"formula": "La3MgAlS7", "space_group": "P6_3", "property": "point defect", "of": {"defect": "interstitial H"}, "method": {"name": "HSE06 supercell at one k-point, with the atoms held where r²SCAN left them after a search in PBEsol, and corrected for its size", "program": "VASP 6.6.1, with our DFT code for the band gap and the permittivities, and pydefect 0.10.1 for the correction", "known_error": "Hydrogen's levels were 0.09 eV from measured ones on average in eight semiconductors, though in wide gaps it came out deep where a shallow state is also seen."}, "notes": ["Charges from +1 to −1 were calculated, in a supercell of 48 atoms whose images lie 10.3 Å apart. There, at one mean-value k-point, away from Γ, VASP relaxed eleven defect structures with PBEsol, and then, with r²SCAN, the best at each charge that the defect held. A relaxation stops, often at its first step in the second functional, once it is predicted to gain under 4 meV more in the first or 8 meV in the second, and that gain is counted. One that runs out of steps may have up to 50 meV left. The size correction (after Kumagai and Oba) uses a static permittivity of 15.4 to 20.0 by axis.", "Only its likeliest places were calculated, so a lower one may have been missed. Only the nearest neighbours are listed, so longer bonds may be left out.", "The remaining notes are on the crystal's structure and ground state.", "The gap in r²SCAN is typically 20 to 30% too narrow, by our tests."], "caution": "Some of these results are doubtful; see the notes after them.", "values": {"host_band_gap_eV": 3.37, "stable_charges": null, "transition_levels": [{"charges": "+1/-1", "above_valence_band_eV": null, "below_conduction_band_eV": null}]}, "structure": {"cell": {"a": 10.251, "c": 6.116}, "sites": [["La", "6c", 0.1396, 0.376, 0], ["Mg", "2a", 0, 0, 0.2909], ["Al", "2b", "1/3", "2/3", 0.4201], ["S", "2b", "1/3", "2/3", 0.7834], ["S", "6c", 0.0886, 0.234, 0.5473], ["S", "6c", 0.1031, 0.5833, 0.2743]], "relaxed_in": "r²SCAN", "starting_structure": "a calculated one from the Materials Project"}, "ground_state": {"method": "r²SCAN", "program": "our DFT code", "energy_above_hull_meV_per_atom": 0, "magnetic_order": "none"}, "notes_on_the_results": {"notes": ["VASP then ran HSE06 on two of the defect's structures and on the perfect cell, with the atoms held. Those are the states that were stable in r²SCAN or might become so, and the hybrid hasn't tested any other charge. The valence-band top is the perfect cell's highest level, moved by r²SCAN's step from its k-point to the true top, and the gap of 3.4 eV is HSE06's by our DFT code.", "As the Fermi level rises through the gap, the defect's charge seems to go from +1 to −1. (+1/−1) isn't settled: at a charge of 0, the search for a trapped electron found only one that has at most a quarter of its orbital on any one atom, and whose depth this method can't give. Such a carrier can still be a small polaron that one atom shares with its neighbours. By r²SCAN or r²SCAN+rVV10, with the self-interaction taken out, most that we examined had over two thirds of their orbital on seven atoms. Whatever that state's energy, the charges +1 and −1 cross 1.96 eV above the valence-band top and 1.41 eV below the conduction-band bottom, so the donor level is at least that deep. The charge of −1 may not be stable at all, since the state at a charge of 0 may lie lower.", "Counting from the valence-band top, the study from r²SCAN's energies, in the same gap, has (+1/−1) unsettled at 1.93 eV.", "At a charge of +1, it has 1 S at 1.38 Å. At a charge of −1, it has 2 La at 2.17 Å and 1 S at 2.60 Å.", "Much of the conduction-band bottom lies on La, whose 4f levels r²SCAN misplaces, so the defect's levels are less sure than usual.", "HSE06 often makes so wide a gap too narrow, by a few tenths of an eV or, in the widest, by over 2 eV, so levels may lie further from one edge or both than is given, and one just inside the true gap may be missed."]}, "run_times": {"this_property": ["Our DFT code, r²SCAN single point (24 atoms, 36 k-points): 25 s on 4 vCPUs (Intel Xeon).", "Our DFT code, HSE06 single point with band energies (24 atoms, 36 k-points, bands at 1 k-point): 2.5 min on 32 vCPUs (Intel Xeon).", "Our DFT code, r²SCAN single point with band energies (24 atoms, 45 k-points, bands at 4 k-points): 27 s on 4 vCPUs (Intel Xeon).", "Our DFT code, r²SCAN DFPT Γ-point phonons, permittivity and Born charges with their ground state (24 atoms, 36 k-points, further k-points of its own for the field's response): 2.2 min on 16 vCPUs (AMD EPYC).", "pydefect, finite-size charge corrections, 18 runs: 2 to 3 s each on 4 vCPUs, summing to 38 s.", "Its runs, timed or not, include those on the perfect crystal, and the semilocal search for the defect's structures."]}}